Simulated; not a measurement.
{"formula": "Mn3RuS6", "space_group": "R-3", "property": "magnetocrystalline anisotropy and orbital moments", "method": {"name": "r²SCAN with spin–orbit coupling, in the projected form, by second variation, summed by tetrahedra, without the spins' canting", "program": "dft", "known_error": "On 20 ferromagnetic metals in our tests, given their measured structures and orders, it had the measured easy direction for 16 and the anisotropy constant within a factor of two for 10, but another order can reverse its sign. r²SCAN has no unique form for spins that can tilt. On 60 random magnets with small cells, in the DFT code but with smearing, older PAW data and coarser k-meshes, the spin–orbit part in its multicollinear form, which we trust less, differed from the projected form's by a median of 21%, and had the other sign for 6."}, "notes": ["The anisotropy is for 0 K, and includes the dipolar energy. We haven't tested the orbital moments against measurements.", "An element's sites are numbered as they come in the structure.", "The remaining notes are on the crystal's structure and ground state.", "Without a U, r²SCAN can turn an insulating sulfide or selenide with moments into a metal, as r²SCAN did GaV₄S₈ in our tests, though most such metals had no gap in HSE06 either.", "r²SCAN can give a metal moments that are too large, or that the real one lacks, and can choose the wrong order."], "caution": "The crystal's structure or ground state is in some doubt; see the notes after the results.", "values": {"anisotropy_constant_MJ_per_m3": -0.7, "anisotropy_energy_meV_per_magnetic_atom": -0.25, "easy_plane_at_right_angles_to": "c", "direction_is_clear_of_the_k_point_error": true, "field_that_turns_it_out_of_the_plane_T": 2.4, "spin_magnetisation_T": 0.74, "orbital_moments_μB": {"spins along c": {"Mn1": 0.007, "Mn2": 0.008, "Ru": -0.004, "S": 0.002}, "spins along a": {"Mn1": 0.007, "Mn2": 0.005, "Ru": 0.015, "S": 0.002}}}, "structure": {"cell": {"a": 6.043, "c": 16.329}, "sites": [["Mn", "3a", 0, 0, 0], ["Mn", "6c", 0, 0, 0.3248], ["Ru", "3b", 0, 0, 0.5], ["S", "18f", 0.0084, 0.3457, 0.2507]], "relaxed_in": "r²SCAN", "starting_structure": "a calculated one from the Alexandria database"}, "ground_state": {"method": "r²SCAN", "program": "dft", "energy_above_hull_meV_per_atom": 126, "magnetic_order": "ferromagnetic"}, "notes_on_the_results": {"notes": ["Spin–orbit coupling is added to the collinear state by second variation. In r²SCAN the spin moments within atomic spheres are Mn1 3.80, Mn2 3.55, Ru −0.08, S −0.08 μB.", "The spins lie in the plane at right angles to c. Along c they cost 0.251 meV per magnetic atom more, so K = −0.70 MJ/m³, to within about 0.02 from the k-points and how they are summed.", "In meV per magnetic atom, the energy along a less that along c is made of −0.174 from spin–orbit coupling in second variation with smearing, −0.014 from removing the smearing and −0.063 from the dipolar fields between the atoms (without a sample's shape). Half the change in each element's spin–orbit energy is Mn −0.050, Ru −0.135, S −0.005. That splits what two elements cause together equally between them, and would add up to the first part if second order were exact.", "Orbital moments are means over a site's atoms, projected on orthogonalised (Löwdin) atomic orbitals, in second variation, and positive where parallel to the atom's spin.", "As a magnet it has no easy axis, and so no magnetic hardness.", "The dipolar part is summed over the spin density of the run without spin–orbit coupling. It leaves out each atom's field on itself, taking an atom to be all the points that lie nearest to it. With touching spheres as the atoms, it would be −0.062 meV per magnetic atom, in place of −0.063.", "In its projected form, r²SCAN sees the spin density only along the direction that is being tested, so a tilt of the spins away from that direction has no exchange field. Symmetry lets the spins cant when they lie along some of these directions. The projected form leaves out the energy of that canting, which can exceed the whole anisotropy, and reverse its sign.", "The finest k-mesh has 1,728 points. The directions' energies are summed on it by tetrahedra, which have no smearing but converge more slowly with the k-mesh. The density, the spin and orbital moments and the elements' shares have a Gaussian smearing of 0.1 eV. The PAW data and the cutoff, of 528 eV, are the defaults of the DFT code.", "The remaining notes are on the crystal's structure and ground state.", "The Mn ions lie on a symmetry axis and, by a rough count from the net moment, may have their d level partly filled, and no run started from a Jahn–Teller distortion that alternates from ion to ion. So r²SCAN could have missed a gap that needs such a distortion, or an order of the orbitals or charges."]}, "run_times": {"this_property": ["r²SCAN single point (10 atoms, 6×6×6 k-mesh, spin-polarised): 36 s on 4 vCPUs (Intel Xeon).", "NumPy and SciPy, dipolar sum over the spin density: 11 s on 4 vCPUs (Intel Xeon).", "r²SCAN single point with force-theorem magnetic anisotropy, continued from the converged state (10 atoms, 6×6×6 k-mesh, 12×12×12 k-mesh for the non-self-consistent bands, spin-polarised): 5.0 min on 4 vCPUs (Intel Xeon).", "Together these used 23 vCPU-minutes."]}}